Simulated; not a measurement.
{"formula": "C6H4Cl2N2Ni", "space_group": "Pnma", "property": "electric field gradients and quadrupole couplings", "method": {"name": "r²SCAN+rVV10", "program": "our DFT code", "known_error": "In our tests on 74 crystals, none a known magnet or with a U, 83 quadrupole couplings lay typically 10% from the measured ones, but small ones can be far off, and in four salts with nearly degenerate d orbitals Fe's Mössbauer splittings were mostly 1.6 to 3 times too large."}, "notes": ["The gradients are for atoms at rest. Vzz is the tensor's principal value of largest size. A coupling is the size of eQVzz/h, for the isotope's tabulated quadrupole moment Q (Stone, IAEA, INDC(NDS)-0833, 2021). A site's number counts its element's sites in the structure's order.", "The gradient at Ni is less sure than the known error says. In our repeats of gradients over 0.3 × 10²¹ V/m² that passed our other checks, our DFT code's and VASP's sizes differed by over a quarter at 17 of 48 sites of Ni and 12 of 44 of Ir, against 4% of all others.", "The gradients are those of the magnetic state, whose order, uneven filling of the orbitals or slight distortion can give a site a gradient or an asymmetry that the structure's symmetry forbids. Where it makes a site's atoms differ, the largest is given. An NQR line leaves out the hyperfine field of that order, which would split it.", "Our tests had no ²H, and no ¹⁴N in a molecule. Where water or a CH₃, NH₃ or NH₄ group turns, a measured coupling is an average, and can be far smaller.", "The remaining notes are on the crystal's structure and ground state.", "Another structure of this formula may hold other molecules, as an isomer does, and then isn't a form of the same compound.", "Without a U, the gap in r²SCAN+rVV10 of a compound with moments on an open d shell can be several times too narrow.", "r²SCAN+rVV10 can choose the wrong magnetic order, or give one to a crystal that really has none."], "caution": "Some of these results are doubtful; see the notes after them.", "structure": {"cell": {"a": 15.461, "b": 3.511, "c": 14.072}, "sites": [["Ni", "4c", 0.0092, 0.25, 0.1108], ["C", "4c", 0.0753, 0.25, 0.3078], ["C", "4c", 0.1103, 0.25, 0.4772], ["C", "4c", 0.1371, 0.25, 0.3804], ["C", "4c", 0.183, 0.25, 0.1941], ["C", "4c", 0.225, 0.25, 0.3569], ["C", "4c", 0.2477, 0.25, 0.2618], ["N", "4c", 0.0899, 0.25, 0.5563], ["N", "4c", 0.0986, 0.25, 0.2165], ["H", "4c", 0.0067, 0.25, 0.3237], ["H", "4c", 0.1982, 0.25, 0.119], ["H", "4c", 0.2743, 0.25, 0.4117], ["H", "4c", 0.3147, 0.25, 0.24], ["Cl", "4c", 0.07, 0.25, 0.8188], ["Cl", "4c", 0.4127, 0.25, 0.5261]], "relaxed_in": "r²SCAN+rVV10", "starting_structure": "a measured one from the Crystallography Open Database"}, "values": {"sites": {"Ni": {"Vzz_1e21_V_per_m2": -3.14, "asymmetry": 0.07, "isotope": "61Ni", "quadrupole_coupling_size_MHz": 12.3, "highest_NQR_line_MHz": 6.16}, "C1": {"Vzz_1e21_V_per_m2": 3.25, "asymmetry": 0.83}, "C2": {"Vzz_1e21_V_per_m2": -3.34, "asymmetry": 0.06}, "C3": {"Vzz_1e21_V_per_m2": -1.96, "asymmetry": 0.28}, "C4": {"Vzz_1e21_V_per_m2": 3.25, "asymmetry": 0.87}, "C5": {"Vzz_1e21_V_per_m2": 3.99, "asymmetry": 0.24}, "C6": {"Vzz_1e21_V_per_m2": 3.36, "asymmetry": 0.16}, "N1": {"Vzz_1e21_V_per_m2": -8.48, "asymmetry": 0.09, "isotope": "14N", "quadrupole_coupling_size_MHz": 4.19, "highest_NQR_line_MHz": 3.23}, "N2": {"Vzz_1e21_V_per_m2": -6.37, "asymmetry": 0.17, "isotope": "14N", "quadrupole_coupling_size_MHz": 3.15, "highest_NQR_line_MHz": 2.49}, "H1": {"Vzz_1e21_V_per_m2": 2.72, "asymmetry": 0.09, "isotope": "2H", "quadrupole_coupling_size_MHz": 0.188, "highest_NQR_line_MHz": 0.145}, "H2": {"Vzz_1e21_V_per_m2": 2.81, "asymmetry": 0.07, "isotope": "2H", "quadrupole_coupling_size_MHz": 0.194, "highest_NQR_line_MHz": 0.149}, "H3": {"Vzz_1e21_V_per_m2": 2.75, "asymmetry": 0.04, "isotope": "2H", "quadrupole_coupling_size_MHz": 0.19, "highest_NQR_line_MHz": 0.145}, "H4": {"Vzz_1e21_V_per_m2": 2.83, "asymmetry": 0.06, "isotope": "2H", "quadrupole_coupling_size_MHz": 0.196, "highest_NQR_line_MHz": 0.15}, "Cl1": {"Vzz_1e21_V_per_m2": -10.4, "asymmetry": 0.55, "Vzz_axis": "at 89° to its shortest bond (to Ni)", "isotope": "35Cl", "quadrupole_coupling_size_MHz": 20.6, "highest_NQR_line_MHz": 10.8}, "Cl2": {"Vzz_1e21_V_per_m2": -2.23, "asymmetry": 0.19, "Vzz_axis": "along a", "isotope": "35Cl", "quadrupole_coupling_size_MHz": 4.41, "highest_NQR_line_MHz": 2.22}}}, "ground_state": {"method": "r²SCAN+rVV10", "program": "our DFT code", "energy_above_hull_meV_per_atom": 256, "magnetic_order": "antiferromagnetic", "kind_of_order_is_decided_in_this_method": false}, "notes_on_the_results": {"notes": ["By Löwdin's projections, Cl1's p orbital along the axis of Vzz holds 1.97 electrons, and the two across it 1.81 each on average; Cl2's p orbital along the axis of Vzz holds 1.88 electrons, and the two across it 1.84 each on average. These counts move charge from anions to cations, so they compare only between sites with like neighbours, and to about 0.03 electron. In our tests an imbalance of under 0.2 electron followed the gradient poorly.", "Where the asymmetry is near 1, Vzz's sign and axis say little.", "The remaining notes are on the crystal's structure and ground state.", "Another structure of this formula, in space group Amm2, lies 7 meV per atom below the crystal.", "The magnetic order is undecided, since the lowest states are too close to rank with confidence."]}, "run_times": {"this_property": ["Our DFT code, r²SCAN+rVV10 single point with electric field gradients (60 atoms, 56 k-points, spin-polarised): 98 s on 16 vCPUs (AMD EPYC).", "Our DFT code, r²SCAN+rVV10 single point (60 atoms, 56 k-points, spin-polarised): 2.2 min on 16 vCPUs (AMD EPYC).", "Together these used 61 vCPU-minutes."]}}